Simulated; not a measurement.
{"formula": "K3Cu2NiF9", "space_group": "P-3m1", "property": "band gap", "method": {"name": "HSE06, without phonons or spin–orbit coupling", "program": "dft", "known_error": "In our tests on 44 magnetic insulators of 3d metals, HSE06 missed the measured gap, mostly an edge of absorption, by 0.7 eV on average, and was usually too wide."}, "notes": ["The least direct gap is taken within one spin.", "HSE06's band edges were sought on its k-mesh, at points where the ground state's bands lie at or near their edges, and where its own levels pointed to a narrower gap. So a place that symmetry doesn't fix is usually taken from those bands, and is only rough.", "HSE06 can hold up moments and open a false gap in a compound that is really a metal, as many with one d electron or a mixed valence are.", "Excitations within a partly filled d shell can absorb light far below this gap.", "Coordinates of k are in the reciprocal axes of the conventional cell.", "The remaining notes are on the crystal's structure and ground state.", "r²SCAN+U can choose the wrong magnetic order, or give one to a crystal that really has none."], "caution": "Some of these results are doubtful; see the notes after them.", "values": {"band_gap_eV": 3.05, "gap_type": "indirect", "valence_top_at": "near k = (0.2, 0, 0)", "conduction_bottom_at": "near k = (0.4, 0, 0)", "least_direct_gap_eV": 3.11, "least_direct_gap_at": "near k = (0.4, 0, 0)", "sizes_of_the_largest_moments_within_atomic_spheres_μB": {"Ni": 1.74, "Cu": 0.85}}, "structure": {"cell": {"a": 5.669, "c": 6.94}, "sites": [["K", "1a", 0, 0, 0], ["K", "2d", "1/3", "2/3", 0.3351], ["Cu", "2d", "1/3", "2/3", 0.8351], ["Ni", "1b", 0, 0, 0.5], ["F", "3e", 0.5, 0, 0], ["F", "6i", 0.1659, 0.8341, 0.6666]], "relaxed_in": "r²SCAN+U (U = 2.4 eV on Ni)", "starting_structure": "a calculated one from the Alexandria database"}, "ground_state": {"method": "r²SCAN+U", "program": "dft", "energy_above_hull_meV_per_atom": 20, "band_gap_eV": 0.0, "magnetic_order": "ferrimagnetic"}, "notes_on_the_results": {"notes": ["Those differ slightly, which adds to the error of any difference between the runs, and can by itself fail a check.", "At their nearest, the two edges' k-points lie 0.26 Å⁻¹ apart.", "Both edges belong to the spin of the negative moments.", "HSE06's state is the lower of two that were found with the d or f orbitals filled differently, by 76 meV per atom.", "The structure was relaxed as a metal's, since r²SCAN+U leaves it no gap.", "The remaining notes are on the crystal's structure and ground state.", "The Cu ions lie on a symmetry axis and, by a rough count from the net moment, may have their d level partly filled, and no run started from a Jahn–Teller distortion that alternates from ion to ion. So r²SCAN+U could have missed a gap that needs such a distortion, or an order of the orbitals or charges.", "The crystal comes out as a metal with its U, which suits insulators: a U favours moments, and an order of charges or orbitals that would open a gap can be missed."]}, "run_times": {"this_property": ["HSE06 single point with band energies (15 atoms, 100 k-points, bands at 7 k-points, spin-polarised): 7.1 min on 16 vCPUs (Intel Xeon).", "PBEsol+U single point, 6 runs (15 atoms, 18 k-points, spin-polarised): 8 to 19 s each on 4 vCPUs (Intel Xeon), summing to 97 s.", "PBEsol+U search for the lowest filling of the orbitals (15 atoms, 18 k-points, spin-polarised, light settings): 2.8 min on 4 vCPUs (Intel Xeon).", "HSE06 single point with band energies (15 atoms, 100 k-points, bands at 7 k-points, spin-polarised): 3.2 min on 16 vCPUs (Intel Xeon).", "Together these used 3.0 vCPU-hours."]}}